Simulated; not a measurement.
{"formula": "AgCu(NH3)4(SCN)3", "space_group": "C2/m", "property": "orbital make-up of the electronic states", "method": {"name": "r²SCAN+rVV10, with Löwdin's projections of the states", "program": "our DFT code", "known_error": "In our tests on 61 crystals, our DFT code and VASP agreed within 0.05 eV on a centre and 1 point on a share nine times in ten, but another choice of orbitals often changes a share by 10 to 60% of itself, and typically moves a centre by 0.1 eV, or by 0.3 for an early metal's d and 0.7 for a metal's p."}, "notes": ["Our DFT code projects the states on free atoms' orbitals, made orthogonal by Löwdin's method, and our own script averages over energy, so counts and shares are approximate.", "A shell's centre is the mean energy of the middle 80% of its filled states, over all its element's atoms, and its marks are the means around their 10% and 90% points. Its count includes its share of the bonds, so a formally empty shell has one too.", "What a shell has below the lowest energy that is counted, as in the 2s bands of N, O and F, is left out, so its count can be short.", "Energies are from the valence-band top, and states are counted down to −12 eV. A shell may have gaps between its marks, so its centre is a mean and needn't be a level. Weight in a distant band can pull a mark far out, and the centre too.", "The shares of the highest filled and the lowest empty state are means over any states that are degenerate with them. Those within 0.3 eV can differ, since a flatter band nearby can outweigh that state.", "The rest of the states lies in shells that aren't named, such as most elements' outer s, or in no orbital, as between the atoms. Most metals' empty p shells aren't projected on, so their neighbours' counts and shares take in part of that weight.", "The remaining notes are on the crystal's structure and ground state.", "Without a U, the gap in r²SCAN+rVV10 of a compound with moments on an open d shell can be several times too narrow.", "r²SCAN+rVV10 can choose the wrong magnetic order, or give one to a crystal that really has none."], "caution": "The crystal's structure or ground state is in some doubt; see the notes after the results.", "values": {"filled_shells": {"Ag 4d": {"electrons_per_atom": 9.9, "centre_eV": -2.82, "lower_mark_eV": -4.1, "upper_mark_eV": -1.0}, "Cu 3d": {"electrons_per_atom": 9.3, "centre_eV": -2.2, "lower_mark_eV": -4.7, "upper_mark_eV": -0.9}, "C 2p": {"electrons_per_atom": 2.1, "centre_eV": -4.56, "lower_mark_eV": -5.9, "upper_mark_eV": -3.3}, "N 2p": {"electrons_per_atom": 4.1, "centre_eV": -5.22, "lower_mark_eV": -7.9, "upper_mark_eV": -1.8}, "H 1s": {"electrons_per_atom": 0.5, "centre_eV": -7.48, "lower_mark_eV": -8.2, "upper_mark_eV": -5.8}, "S 3p": {"electrons_per_atom": 4.3, "centre_eV": -2.9, "lower_mark_eV": -6.9, "upper_mark_eV": -0.5}}, "shares_within_0.3_eV_of_the_valence_band_top_percent": {"N 2p": 36, "S 3p": 27, "Cu 3d": 21, "Ag 4d": 10, "H 1s": 1, "the rest": 6}, "shares_within_0.3_eV_of_the_conduction_band_bottom_percent": {"Cu 3d": 57, "N 2p": 32, "H 1s": 1, "the rest": 10}, "shares_of_the_highest_filled_state_percent": {"N 2p": 47, "Cu 3d": 29, "S 3p": 12, "Ag 4d": 3, "H 1s": 1, "the rest": 8}, "shares_of_the_lowest_empty_state_percent": {"Cu 3d": 57, "N 2p": 31, "H 1s": 1, "the rest": 10}}, "structure": {"cell": {"a": 11.422, "b": 20.814, "c": 5.38, "beta": 108.13}, "sites": [["Ag", "4g", 0, 0.0713, 0], ["Cu", "4g", 0, 0.3347, 0], ["C", "4i", 0.2736, 0, 0.2243], ["C", "8j", 0.237, 0.1572, 0.0304], ["N", "4i", 0.3589, 0, 0.1464], ["N", "8j", 0.0773, 0.405, 0.2577], ["N", "8j", 0.084, 0.266, 0.2582], ["N", "8j", 0.1782, 0.3282, 0.7891], ["H", "8j", 0.0098, 0.4373, 0.2574], ["H", "8j", 0.0267, 0.2279, 0.251], ["H", "8j", 0.1124, 0.2824, 0.4467], ["H", "8j", 0.1177, 0.3891, 0.4441], ["H", "8j", 0.1421, 0.4296, 0.2019], ["H", "8j", 0.16, 0.2484, 0.2207], ["S", "4i", 0.1591, 0, 0.3484], ["S", "8j", 0.124, 0.1379, 0.7693]], "relaxed_in": "r²SCAN+rVV10", "starting_structure": "a measured one from the Crystallography Open Database"}, "ground_state": {"method": "r²SCAN+rVV10", "program": "our DFT code", "energy_above_hull_meV_per_atom": 93, "magnetic_order": "antiferromagnetic", "kind_of_order_is_decided_in_this_method": false}, "notes_on_the_results": {"notes": ["The remaining notes are on the crystal's structure and ground state.", "Its volume ends 6% smaller than in the measured structure from which it began. The calculation leaves out thermal and zero-point expansion.", "The magnetic order is undecided, since the lowest states are too close to rank with confidence.", "The gap depends on the order: in r²SCAN+rVV10 and on the same k-points, another state, with a net moment of 1.0 μB per formula unit, has a gap that is 0.10 eV narrower."]}, "run_times": {"this_property": ["Our DFT code, r²SCAN+rVV10 single point with density of states (54 atoms, 5×5×5 k-mesh, 11×11×11 k-mesh for the density of states, spin-polarised): 36 min on 16 vCPUs (Intel Xeon)."]}}